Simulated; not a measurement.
{"formula": "Rh2Pt9Au", "space_group": "P4/mmm", "property": "magnetocrystalline anisotropy and orbital moments", "method": {"name": "r²SCAN with spin–orbit coupling, in the projected form, by second variation, summed by tetrahedra, without the spins' canting", "program": "dft", "known_error": "On 20 ferromagnetic metals in our tests, given their measured structures and orders, it had the measured easy direction for 16 and the anisotropy constant within a factor of two for 10, but another order can reverse its sign. r²SCAN has no unique form for spins that can tilt. On 60 random magnets with small cells, in the DFT code but with smearing, older PAW data and coarser k-meshes, the spin–orbit part in its multicollinear form, which we trust less, differed from the projected form's by a median of 21%, and had the other sign for 6."}, "notes": ["The anisotropy field is 2K/M, the magnetic hardness is √(K/μ₀M²), and the bound on the energy product is for a coercivity as large as that field.", "With so heavy an element, second variation can be a third off a self-consistent result.", "The anisotropy is for 0 K, and includes the dipolar energy. We haven't tested the orbital moments against measurements.", "An element's sites are numbered as they come in the structure.", "The remaining notes are on the crystal's structure and ground state.", "The magnetic orders were compared without spin–orbit coupling, which is strong on Rh, and can change which is lowest.", "r²SCAN can give a metal moments that are too large, or that the real one lacks, and can choose the wrong order."], "structure": {"cell": {"a": 3.934, "c": 11.857}, "sites": [["Rh", "2g", 0, 0, 0.3341], ["Pt", "1c", 0.5, 0.5, 0], ["Pt", "2e", 0, 0.5, 0.5], ["Pt", "2h", 0.5, 0.5, 0.3364], ["Pt", "4i", 0, 0.5, 0.1725], ["Au", "1a", 0, 0, 0]], "relaxed_in": "r²SCAN", "starting_structure": "a calculated one from the Alexandria database"}, "values": {"anisotropy_constant_MJ_per_m3": 1.45, "anisotropy_energy_meV_per_magnetic_atom": 0.83, "easy_axis": "c", "direction_is_clear_of_the_k_point_error": true, "anisotropy_field_T": 9.6, "magnetic_hardness_parameter": 3.57, "bound_on_the_energy_product_kJ_per_m3": 29, "spin_magnetisation_T": 0.38, "orbital_moments_μB": {"spins along c": {"Rh": 0.033, "Pt1": 0.092, "Pt2": 0.113, "Pt3": 0.107, "Pt4": 0.076, "Au": 0.006}, "spins along a": {"Rh": 0.043, "Pt1": 0.081, "Pt2": 0.106, "Pt3": 0.099, "Pt4": 0.084, "Au": 0.006}}}, "ground_state": {"method": "r²SCAN", "program": "dft", "energy_above_hull_meV_per_atom": 28, "magnetic_order": "ferromagnetic"}, "notes_on_the_results": {"notes": ["Spin–orbit coupling is added to the collinear state by second variation. In r²SCAN the spin moments within atomic spheres are Rh 1.15, Pt1 0.30, Pt2 0.53, Pt3 0.47, Pt4 0.37, Au 0.07 μB. The magnetic atoms are taken to be those of Rh.", "The easy axis is c. Spins at right angles to it, along a, cost 0.83 meV per magnetic atom more, so K = 1.45 MJ/m³, to within about 0.26 from the k-points and how they are summed.", "In meV per magnetic atom, the energy along a less that along c is made of +0.54 from spin–orbit coupling in second variation with smearing, +0.29 from removing the smearing and +0.00 from the dipolar fields between the atoms (without a sample's shape). Half the change in each element's spin–orbit energy is Rh −0.20, Pt +0.80, Au −0.04. That splits what two elements cause together equally between them, and would add up to the first part if second order were exact. The shares leave out what removing the smearing adds, so they are at best a rough guide to which element causes the anisotropy.", "Orbital moments are means over a site's atoms, projected on orthogonalised (Löwdin) atomic orbitals, in second variation, and positive where parallel to the atom's spin.", "The dipolar part is summed over the spin density of the run without spin–orbit coupling. It leaves out each atom's field on itself, taking an atom to be all the points that lie nearest to it.", "In its projected form, r²SCAN sees the spin density only along the direction that is being tested, so a tilt of the spins away from that direction has no exchange field. Symmetry lets the spins cant when they lie along some of these directions. The projected form leaves out the energy of that canting, which can exceed the whole anisotropy, and reverse its sign.", "The finest k-mesh has 5,400 points. The directions' energies are summed on it by tetrahedra, which have no smearing but converge more slowly with the k-mesh. The density, the spin and orbital moments and the elements' shares have a Gaussian smearing of 0.1 eV. The PAW data and the cutoff, of 627 eV, are the defaults of the DFT code.", "The remaining notes are on the crystal's structure and ground state.", "Spin–orbit coupling takes the ground state's largest spin moment from 1.17 to 0.77 μB."]}, "run_times": {"this_property": ["r²SCAN single point (12 atoms, 200 k-points, spin-polarised): 40 s on 8 vCPUs (Intel Xeon).", "NumPy and SciPy, dipolar sum over the spin density: 10 s on 8 vCPUs (Intel Xeon).", "r²SCAN single point with force-theorem magnetic anisotropy, continued from the converged state, 2 runs (12 atoms, 200 k-points, spin-polarised): 6.3 min (1,600-point k-mesh for the non-self-consistent bands) and 14 min (5,400-point k-mesh for the non-self-consistent bands) on 8 vCPUs (Intel Xeon).", "Together these used 2.8 vCPU-hours."]}}